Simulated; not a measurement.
{"material": "Ruddlesden–Popper Sr₅Ti₄O₁₃, stress-free", "wanted": "its permittivity, soft modes and gap, as a capacitor's dielectric", "series": ["Ruddlesden–Popper Srₙ₊₁TiₙO₃ₙ₊₁, stress-free: n changes", "Ruddlesden–Popper A₅Ti₄O₁₃, stress-free: A changes", "Ruddlesden–Popper Sr₅M₄O₁₃, stress-free: M changes"], "method": "Plane-wave PAW DFT in VASP 6.6.1 (a patched build, r10), at 0 K and without spin, in a neutral periodic cell, Sr₁₀Ti₈O₂₆. It has a cutoff of 600 eV, mostly the GW potentials, a correction for Pulay stress, and 16 k-points, moved a quarter of a step off Γ. The learned potential PET-MAD searched for distortions from 34 shaken starts, and PBEsol relaxed its lowest 2 minima and went on from the lowest. Each functional relaxed the atoms and the lattice itself, and went on downhill wherever a vibration at Γ was unstable, alone or with a strain, whose stiffness was taken from the learned potential. So only distortions with this cell's period were tried. Force constants are by central differences: along all 129 directions in PBEsol, and along the soft and polar ones (30 in r²SCAN+rVV10 and 29 in the LDA) in the others, with PBEsol's between the rest. Optical permittivities and Born charges are by perturbation theory, which VASP doesn't have for meta-GGAs. So each permittivity that is labelled r²SCAN+rVV10 has that functional's structure and forces, but PBEsol's optical part and Born charges on that structure. For fields of 1 MV/cm, the atoms are relaxed at fixed strain under the field's forces on their zero-field Born charges, with the symmetry that the field leaves. Gaps are on a finer mesh through Γ. A hybrid's is for the r²SCAN+rVV10 structure, as PBEsol's gap there plus the hybrid's change from it on a coarse mesh. The dielectric-dependent hybrid is PBE0 with its share of exact exchange set to 1 over PBEsol's mean optical permittivity there.", "definitions": "Permittivities are relative and at fixed strain, for one domain with classical ions at 0 K, and have no part from moving walls, hopping defects or carriers. a, b and c are the conventional axes of the ideal Ruddlesden–Popper structure, as this cell deforms them. Where it shears them, values along a, b and c are along the three perpendicular directions that lie nearest to them. A mean is a third of the trace. A numerical range is for every force constant being 0.1 eV/Å² stiffer or softer, and a permittivity is given as over a value where a direction that carries a dipole is too flat to resolve. The permittivity between two fields is the change in electric displacement over the change in field, each applied to the relaxed cell. An axis's soft mode is the lowest transverse vibration that gives at least a tenth of the ions' permittivity along it, or else the one that gives most. Where several give about a tenth, a slight change in the forces can change which that is. A negative frequency is an imaginary one. A polar distortion is one that allows a polarisation which the ions on their ideal sites wouldn't, and may be only a dopant's off-centring. Shifts are from the nearest ideal sites, less the anions' mean shift. Their polarisation has no part from the electrons, and includes that of the atoms that move around a dopant or vacancy, which isn't ferroelectricity. Space groups hold within 0.012 Å, and coordinations are Hoppe's effective ones. A cell's framework is the bonds of the cations on Ti's sites, up to 1.3 times each one's mean length. The cell counts as its phase while it keeps most of the ideal framework's bonds, gains few others, and keeps roughly its shape, so it may be tilted, distorted, or rebuilt around a dopant.", "known_errors": ["Against measurements, where the first method is judged by marks that were set beforehand. In these checks alone, a cell with any polar distortion counts as having a 1/ε of 0, since none of the measured crystals is ferroelectric.", "1/ε of titanates and KTaO₃ at room temperature, in r²SCAN+rVV10, PBEsol and the LDA: 5 values are off by a mean 46%, 61% and 32%, or with signs −43%, −61% and −12% (mark 20%). That misses. Scored again afterwards, with each polar cell's own permittivity: 5 values are off by a mean 36%, 42% and 32%, or with signs −33%, −41% and −12%.", "1/ε of rutile, titanates and BaZrO₃ under 50 K, in r²SCAN+rVV10, PBEsol and the LDA: 6 values are off by a mean 32%, 49% and 31%, or with signs −27%, −49% and −2.7% (mark 20%). That misses.", "1/ε between undoped oxides or their axes, in r²SCAN+rVV10, PBEsol and the LDA: 20 changes are off by 23%, 24% and 26% of their mean size (mark 50%); the sign is right in 20, 20 and 20 of 20 (mark 80%). That passes. Scored again afterwards, with each polar cell's own permittivity: 20 changes are off by 24%, 26% and 26% of their mean size; the sign is right in 20, 19 and 20 of 20.", "Whether a crystal, alloy or strained film is ferroelectric when cold, in r²SCAN+rVV10, PBEsol and the LDA: it's right in 17, 15 and 17 of 19 (mark 80%). That passes.", "SrTiO₃'s permittivity between ±1 MV/cm at room temperature, from a fit that is probably extrapolated, and which of two directions in rutile a field lowers more, in r²SCAN+rVV10, PBEsol and the LDA: 1 value is off by 39%, 54% and 17%, or with signs 39%, 54% and 17% (mark 30%); the sign is right in 1, 1 and 1 of 1 (mark 100%). That misses.", "Undoped oxides' soft modes at room temperature, in r²SCAN+rVV10, PBEsol and the LDA: 11 values are off by a mean 17%, 27% and 15%, or with signs −14%, −27% and −9% (mark 15%). That misses.", "Undoped oxides' lattice constants at room temperature, in r²SCAN+rVV10, PBEsol and the LDA: 12 values are off by a mean 0.2%, 0.3% and 1.2%, or with signs −0.2%, −0.3% and −1.2% (mark 0.5%). That passes.", "Undoped oxides' optical permittivity, which for the first method is PBEsol's on its structure, in r²SCAN+rVV10, PBEsol and the LDA: 7 values are off by a mean 15%, 16% and 15%, or with signs 15%, 16% and 15% (mark 10%). That misses.", "Undoped oxides' gaps, mostly optical ones, in HSE06, the dielectric-dependent hybrid, r²SCAN+rVV10, PBEsol and the LDA: 18 values are off by a mean 8%, 6%, 29%, 42% and 40%, or with signs −2.6%, 3.0%, −29%, −42% and −40% (mark 10%); 11 changes are off by 38%, 20%, 38%, 48% and 43% of their mean size (mark 50%); the sign is right in 10, 11, 10, 9 and 10 of 11 (mark 80%). That passes.", "A ferroelectric cell's permittivity is that of one frozen domain. So a dopant or strain that makes it more polar can lower it here, and yet raise it at room temperature, by bringing the Curie point nearer. No such permittivity has a check against measurements.", "A finer k-mesh moved a soft mode's force constant by up to 0.1 eV/Å² in rutile, anatase and SrTiO₃, which is about 3% of a permittivity of 100, and 30% of one of 1,000. Equivalent axes can differ by as much. Four cases were repeated whole on finer meshes, which moved their gaps by under 1%.", "In the first 63 repeats in Quantum ESPRESSO, with other potentials, PBEsol's 1/ε differed by a median 3%. Soft crystals differed more: KTaO₃'s permittivity was about 330 here and 2,500 there, and BaO's 109 and 75.", "The learned potential slightly favours polar forms. Of the first 135 cells that were searched again from another seed, two ended lower, by 1 and 4 meV per formula unit. "], "doubts": ["Some of these results are doubtful; see the notes after them."], "principal_static_permittivities": {"r²SCAN+rVV10": [48.5, 530, 610], "LDA": [44.3, 278, 298]}, "its_share_of_the_ions'_permittivity": {"r²SCAN+rVV10": [0.4, 0.4, 0.13], "LDA": [0.18, 0.18, 0.16]}, "gap_eV": {"r²SCAN+rVV10": 2.25, "LDA": 1.84, "HSE06": 3.38, "dielectric-dependent hybrid": 3.39}, "dielectric-dependent_hybrid's_share_of_exact_exchange": 0.172, "space_group": {"r²SCAN+rVV10": "Ccce", "PBEsol": "Ccc2, with a polar distortion", "LDA": "Ccce"}, "a_b_c_A": {"r²SCAN+rVV10": [3.893, 3.893, 35.887], "LDA": [3.848, 3.848, 35.519]}, "angles_deg": {"r²SCAN+rVV10": [90.0, 90.0, 90.0], "LDA": [90.0, 90.0, 90.0]}, "volume_per_formula_unit_A3": {"r²SCAN+rVV10": 271.91, "LDA": 262.95}, "polarisation_of_the_ions'_shifts_by_formal_charges_uC_per_cm2": {"r²SCAN+rVV10": 0.0, "LDA": 0.0}, "what_explains_them_in_r²SCAN+rVV10": {"by_element": {"Sr": {"shortest_bond_A": 2.474, "coordination": 10.6, "largest_shift_A": 0.02}, "Ti": {"shortest_bond_A": 1.945, "coordination": 6.0, "largest_shift_A": 0.05}, "O": {"largest_shift_A": 0.1}}, "framework's_bonds": {"ideal": 48, "lost": 0, "new": 0}, "valence_edge": {"elements'_shares": {"O": 0.98}}, "conduction_edge": {"elements'_shares": {"Ti": 0.95}}}, "second_code": {"method": "PBEsol in Quantum ESPRESSO 7.5, with PseudoDojo's norm-conserving potentials at 100 Ry, on VASP's PBEsol structure and k-points. It has its own optical permittivity, Born charges and forces, with the ions free only along VASP's responses to fields. A negative inverse means that this structure is unstable there.", "1000_over_each_principal_static_permittivity": {"VASP": [0.5, 1.3, 19.5], "Quantum ESPRESSO": [1.0, 1.7, 19.7]}, "its_pressure_less_VASP's_GPa": -0.5}, "r²SCAN+rVV10_structure": {"cell_A": [[3.893, 3.893, 0.0], [3.893, -3.893, 0.0], [-1.946, -1.946, -17.944]], "fractional_positions": {"Sr": "0.2128 0.5000 0.4256; 0.1080 0.5000 0.2159; 0.0000 0.5000 0.0000; 0.7128 0.0000 0.4256; 0.2872 0.0000 0.5744; 0.6080 0.0000 0.2159; 0.3920 0.0000 0.7841; 0.5000 0.0000 0.0000; 0.7872 0.5000 0.5744; 0.8920 0.5000 0.7841", "Ti": "0.3360 0.5000 0.6719; 0.4455 0.5000 0.8910; 0.1640 0.0000 0.3281; 0.8360 0.0000 0.6719; 0.0545 0.0000 0.1090; 0.9455 0.0000 0.8910; 0.6640 0.5000 0.3281; 0.5545 0.5000 0.1090", "O": "0.0887 0.2483 0.6739; 0.0852 0.7483 0.6739; 0.1823 0.2634 0.8913; 0.2090 0.7634 0.8913; 0.2818 0.5000 0.5635; 0.3913 0.5000 0.7825; 0.4113 0.2517 0.3261; 0.5887 0.2517 0.6739; 0.3177 0.2366 0.1087; 0.6823 0.2366 0.8913; 0.2182 0.0000 0.4365; 0.7818 0.0000 0.5635; 0.1087 0.0000 0.2175; 0.8913 0.0000 0.7825; 0.0000 0.0000 0.0000; 0.4148 0.7517 0.3261; 0.5852 0.7517 0.6739; 0.2910 0.7366 0.1087; 0.7090 0.7366 0.8913; 0.9148 0.7483 0.3261; 0.9113 0.2483 0.3261; 0.7910 0.7634 0.1087; 0.8177 0.2634 0.1087; 0.7182 0.5000 0.4365; 0.6087 0.5000 0.2175; 0.5000 0.5000 0.0000"}}, "notes_on_the_results": {"doubts": ["In r²SCAN+rVV10 and PBEsol a vibration that carries a dipole is so soft that the static permittivity along b (the most polarisable axis in PBEsol) is uncertain by more than 20%.", "The functionals differ more than twofold on the static permittivity along b (the most polarisable axis in PBEsol).", "The cell has a polar distortion in PBEsol but not in r²SCAN+rVV10 and the LDA, so their static permittivities lie on opposite sides of a polar instability.", "In PBEsol a field of 1 MV/cm seems to switch the cell to another polarisation or form, which may even lie slightly lower, so the permittivity between the fields includes that jump, and may not be reversible.", "In PBEsol the cell is polar, so its permittivity may be a frozen ferroelectric's, and far from that at room temperature."]}, "run_times": ["a search with the learned potential PET-MAD, 3 runs (16 to 44 atoms): 47 to 276 s each on 16 vCPUs (AMD EPYC).", "PBEsol permittivity and Born charges by perturbation theory in Quantum ESPRESSO (44 atoms): 7,333 s on 32 vCPUs (AMD EPYC).", "PBEsol forces on displaced atoms in Quantum ESPRESSO, 3 runs (44 atoms): 1,633 to 1,734 s each on 32 vCPUs (AMD EPYC)."]}